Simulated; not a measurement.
{"fragment": "SiH3N(CH3)2", "formula": "SiC2H9N", "covered_by": "O*, 16 in the cell, or 12.9 a nm²", "face": "tetragonal WSi₂(112)", "about": "Part of a network of reactions for the thermal atomic layer deposition of WSi2 on itself. The slab was cut from the crystal at rev-vdW-DF2's lattice (a = 3.226, c = 7.858 Å), and is 8.4 Å thick, with its lowest 57% of atoms held and Si outermost. In rev-vdW-DF2 it had the lowest surface energy of 19 endings of 9 low-index faces that aren't polar, each in its smallest cell, at chemical potentials midway between those of the film's equilibria with its two neighbouring solids. In rev-vdW-DF2's tests of this slab with Cl, CO and an adatom, a finer k-mesh than the energies' moved an energy of adsorption by up to 0.005 eV (0.3%), a wider cell (where the site was the same) by 0.04 eV (2.4%), and more held layers by 0.09 eV (5.5%), where the percentages are of those energies' mean size. Its outer atoms shift off their symmetric places, in patterns that lie within 0.02 eV a cell of one another. The film is taken to be this form of the crystal, though it may grow in another, or be amorphous.", "method": "Plane-wave PAW DFT in our DFT code. rev-vdW-DF2 made the structures and vibrations, from starts that learned potentials proposed, and r²SCAN+rVV10, optB88-vdW and RPBE are single points on those structures. optB88-vdW is close kin to rev-vdW-DF2, so their agreement shows little. RPBE has no dispersion, so it binds large fragments too weakly, to the slab and to each other. A star marks what is adsorbed. Energies are electronic, with no zero-point energy unless they say so. PET-MAD ran with D3 dispersion. The slab is W24Si60, with its lowest 48 atoms held, in a cell of 1.24 nm² by 27.5 Å, with a dipole correction. Its k-mesh is 2×2 shifted for structures and 3×3 for energies, which are extrapolated from a Gaussian smearing of 0.2 eV. Each energy had a search for lower electronic states. rev-vdW-DF2's also tested for a magnet, and the other methods have spin only where it found one. In a bond or a structure the slab's atoms are marked (s) and the layer's (l), and z is from the slab's highest atom under the layer alone. Atoms count as bonded within 1.22 times the sum of their covalent radii plus 0.1 Å, and hollows of different stacking aren't told apart. Wavenumbers are with the slab held still, so by the reduced mass the stretch of a bond to one of its atoms is too low, by up to about half where that atom is much the lighter. The layer is held still too, so the stretch of a heavy atom's bond to one of its light atoms can be several times too low. The layer's copies are spectators, and whatever the equation names is added to them. Every structure has that same count, which stay whole on the slab but are arranged anew, and its energy is taken against the layer alone, as its own search arranged it, which needn't be the lowest way. What is added can squeeze the spectators into the rest of a small cell, which can cost more than on a wide face at this coverage. Only a metal atom that is added, bare or in a complex, may bond to spectators, and not if one of its ligands is their like. Any other bond to one counts as another species, and so as another step. Whether such a layer would form, or last at a process's temperature, isn't tested here.", "the_layer_alone_in_rev-vdW-DF2": {"copies_by_their_bonds": {"O to 2 Si": 12, "O to 2 Si and 1 W": 3, "O to 1 Si and 1 W": 1}, "copies_under_a_slab_atom": 3, "it_rebuilds_the_face": "It moves atoms of the slab by up to about 1.7 Å."}, "known_errors": ["Against 9 binding energies of H, O and small molecules on Ru, Rh and Ir, derived from measurements, the mean absolute error was 0.33 eV (29% of the mean size) in rev-vdW-DF2, 0.49 (43%) in r²SCAN+rVV10, 0.33 (29%) in optB88-vdW and 0.29 (25%) in RPBE. In rev-vdW-DF2, all of them were too strong. RPBE's error is mostly that of NH₃ and two alkanes, which it binds too weakly or not at all. In rev-vdW-DF2, 7 differences between them of over 0.2 eV (0.61 on average) were 25% off, and 100% had the right sign. So rev-vdW-DF2 missed our pass mark (0.2 eV and 25%, with differences under 50% off and 85% right in sign). Trends between faces are barely tested. No measured case had a halogen, a precursor or a large ligand, or was on Mo or a compound.", "That check is of clean faces. Among spectators only two values were checked, water's binding among O on Ru and CO's barrier to burning among O on Rh (with 0.44 of a layer, against the measured 0.5), and the mean absolute error was 0.18 eV (20% of the mean size) in rev-vdW-DF2, 0.33 (37%) in r²SCAN+rVV10, 0.18 (21%) in optB88-vdW and 0.27 (30%) in RPBE. These are too few for a pass.", "A lower arrangement may exist. A fragment that is no step's reactant has seldom had such a start.", "Of 161 random states and tops on covered faces, a search twice as long from another seed found one lower by over 0.1 eV for 29 (18%), by 1.12 eV at most, and only a higher one for 25. It found one for 1 of the 2 that had none.", "In 14 random cases with no spin in the narrower cells, VASP's r²SCAN+rVV10 gave the saddles' heights over their two ends within 0.008 eV of this program's on average (1.0% of their mean size), and 0.04 eV at worst."], "search": "The learned potential PET-MAD relaxed 112 starts, and then 144 changes to the lowest. The starts brought the free molecule down onto the layer or into a hole in it, or took its poses from the clean face, so a lower form may lie behind a barrier. Some were set aside, as it bonded to a spectator (7 starts); one of the slab's atoms left its site (3 starts); it broke up (3 starts). Another learned potential relaxed the lowest again. DFT relaxed 7 of the proposed structures. The given state is from one that was taken from the path of a step.", "reaction": "SiH3N(CH3)2(g) → SiH3N(CH3)2*", "its_energy_eV": {"covered": {"rev-vdW-DF2": -1.48, "r²SCAN+rVV10": -1.65, "optB88-vdW": -1.63, "RPBE": -0.14, "range": "1.51 eV, 123% of their mean size (0.17 eV without RPBE)", "signs": "agree"}, "clean": {"rev-vdW-DF2": -1.31, "r²SCAN+rVV10": -1.43, "optB88-vdW": -1.33, "RPBE": -0.24}}, "rise_from_the_clean_face_eV": {"rev-vdW-DF2": -0.16, "r²SCAN+rVV10": -0.22, "optB88-vdW": -0.3, "RPBE": 0.1, "range": "0.40 eV, 205% of their mean size (0.14 eV without RPBE)", "signs": "differ, but only by RPBE's"}, "in_rev-vdW-DF2": {"bonded": "N to 1 Si", "bonded_on_the_clean_face": "N to 1 Si", "bonds_to_the_slab_Å": {"N5–Si(s)": [1.99]}, "own_bonds_Å": {"C1–N5": 1.5, "N5–C6": 1.5, "N5–Si10": 1.86, "Si10–H11": 1.49, "Si10–H12": 1.48, "Si10–H13": 1.48}, "bader_charge_e": 0.09, "bader_charges_e": {"C1": 0.25, "N5": -1.49, "C6": 0.26, "Si10": 2.72}, "work_function_eV": {"the_layer_alone": 5.9, "with_it": 4.75}, "wavenumbers_cm-1": "79 94 121 162 224 236 275 281 301 334 356 461 590 661 703 870 905 924 941 988 1087 1098 1167 1208 1384 1409 1431 1448 1453 1469 2171 2190 2231 2945 2961 3035 3042 3068 3087", "to_the_nearest_spectators_Å": ["H4–O(l) 2.28", "H9–O(l) 2.50", "H7–O(l) 2.62"], "structure_Å": "C1 0.00 0.00 2.68; H2 1.06 -0.16 2.44; H3 -0.11 0.19 3.76; H4 -0.58 -0.89 2.42; N5 -0.52 1.18 1.91; C6 -2.01 1.25 2.11; H7 -2.46 0.36 1.66; H8 -2.24 1.25 3.18; H9 -2.40 2.16 1.66; Si10 0.28 2.67 2.70; H11 -0.65 2.96 3.83; H12 1.61 2.30 3.22; H13 0.31 3.82 1.75; Si(s) 0.08 1.19 0.01; O(l) -1.71 -1.74 0.62; O(l) -2.30 4.48 0.73; O(l) -4.04 -0.69 -0.15"}, "notes_on_the_results": {"doubts": ["SiH3N(CH3)2*, with the layer, moves an atom of the slab by about 1.68 Å, so it doesn't simply lie on the face as that was cut."]}, "run_times": ["a search for a fragment's layers with the learned potential PET-MAD (113 atoms): 4,256 s on 16 vCPUs (AMD EPYC).", "anneals by molecular dynamics, and relaxations with a learned potential, and not DFT (100 atoms): 118 s on one shared H100.", "relaxations with a learned potential, and not DFT, 2 runs (100 to 113 atoms): 2 s each on one shared H100.", "rev-vdW-DF2 relaxation of a slab in our DFT code, 10 runs (100 to 113 atoms): 31 to 410 s each on 16 vCPUs (AMD EPYC, Intel Xeon).", "rev-vdW-DF2 single point on a slab in our DFT code, with a search for lower electronic states, 4 runs (100 to 113 atoms): 39 to 299 s each on 16 vCPUs (AMD EPYC, Intel Xeon).", "a search for a fragment's poses with the learned potential PET-MAD (97 atoms): 691 s on 16 vCPUs (Intel Xeon).", "a search for a fragment's poses among spectators with the learned potential PET-MAD (113 atoms): 1,903 s on 16 vCPUs (Intel Xeon).", "r²SCAN+rVV10 single point on a slab in our DFT code, with a search for lower electronic states, 2 runs (100 to 113 atoms): 160 to 225 s each on 16 vCPUs (AMD EPYC, Intel Xeon).", "optB88-vdW single point on a slab in our DFT code, with a search for lower electronic states, 2 runs (100 to 113 atoms): 50 to 183 s each on 16 vCPUs (AMD EPYC, Intel Xeon).", "RPBE single point on a slab in our DFT code, with a search for lower electronic states, 2 runs (100 to 113 atoms): 35 to 95 s each on 16 vCPUs (AMD EPYC, Intel Xeon).", "rev-vdW-DF2 force constants of an adsorbate by finite differences in our DFT code, 3 runs (113 atoms): 365 to 1,043 s each on 16 vCPUs (AMD EPYC, Intel Xeon)."]}